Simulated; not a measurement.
{"step": "CH3CH2CH2CH3* → CH3CH2CH2CH2* + H*", "face": "Ru(0001)", "about": "Part of a network of reactions for the thermal atomic layer deposition of Ru on itself. The slab was cut from the crystal at rev-vdW-DF2's lattice (a = 2.711, c = 4.276 Å), and is 6.4 Å thick, with its lowest 50% of atoms held. In rev-vdW-DF2's tests of this slab with Cl, CO and an adatom, a finer k-mesh than the energies' moved an energy of adsorption by up to 0.01 eV (0.5%), a wider cell (where the site was the same) by 0.01 eV (0.6%), and more held layers by 0.07 eV (3.3%), where the percentages are of those energies' mean size.", "method": "Plane-wave PAW DFT in our DFT code. rev-vdW-DF2 made the structures and vibrations, from starts that learned potentials proposed, and r²SCAN+rVV10, optB88-vdW and RPBE are single points on those structures. optB88-vdW is close kin to rev-vdW-DF2, so their agreement shows little, and RPBE has no dispersion, so it binds large fragments too weakly. A star marks what is adsorbed. Each fragment is alone in its cell on a clean face, where a film that grows is crowded and rough. Energies are electronic, with no zero-point energy unless they say so. The slab is Ru64, with its lowest 32 atoms held, in a cell of 1.02 nm² by 25 Å, with a dipole correction. Its k-mesh is 2×2 shifted for structures and 3×3 shifted for energies, which are extrapolated from a Gaussian smearing of 0.2 eV. Each energy had a search for lower electronic states. rev-vdW-DF2's also tested for a magnet, and the other methods have spin only where it found one. Wavenumbers are with the slab held still, so by the reduced mass the stretch of a bond to one of its atoms is too low, by up to about half where that atom is much the lighter. Reactants and products are each at their lowest found, and apart, from runs that aren't among those timed here. Free molecules and solids were relaxed in rev-vdW-DF2 too, in cells and meshes of their own, and each method has one cutoff for them and the slab. Atoms count as bonded within 1.22 times the sum of their covalent radii plus 0.1 Å, and hollows of different stacking aren't told apart.", "search": "The learned potential PET-MAD began 18 scans and 40 guesses with the bonds half made, and refined the lowest, which it also tried at 24 other places. Another learned potential climbed from 32 copies of the lowest tops. DFT tried 4 of the lowest paths, and a lower one may exist. Moves between sites and conformers are taken to be faster than the step. One calculator jumped between all these structures, which is the likely cause of any warning on its trajectory's energy.", "known_errors": ["Against 15 barriers of small molecules on Ru, Rh, Ir and NiAl, derived from measurements (three are those of functionals that match molecular beams, one of them RPBE), the mean absolute error was 0.41 eV (46% of the mean size) in rev-vdW-DF2, 0.50 (55%) in r²SCAN+rVV10, 0.35 (39%) in optB88-vdW and 0.16 (18%) in RPBE. On average rev-vdW-DF2 put the 7 from the gas 0.56 eV (77%) too low, the 5 splittings on the surface 0.29 eV (31%) too low and the 3 recombinations 0.28 eV (22%) too high. In rev-vdW-DF2, 29 differences between them of over 0.2 eV (0.87 on average) were 58% off, and 86% had the right sign. So rev-vdW-DF2 missed our pass mark (0.2 eV and 25%, with differences under 50% off and 85% right in sign). RPBE met it. Trends between faces are barely tested. No measured case had a halogen, a precursor or a large ligand, or was on Mo or a silicide.", "A random 162 steps were searched again on PET-MAD alone, about three times as hard and from another seed. In rev-vdW-DF2 its top was over 0.1 eV lower (about 14% of a typical barrier) in 24, and that much higher in 11. Only 10 of the lower ones were converged saddles that lead to the products, and those were at most 0.5 eV lower.", "As a test of the program alone, VASP made r²SCAN+rVV10 single points on the same structures for 1099 steps of smaller fragments without spin. Its barriers differed from our DFT code's by a mean 0.004 eV (0.6% of their mean size), and by at most 0.03."], "outcome": "The top is a saddle that was converged on DFT's forces, with a negative curvature along its mode. DFT relaxations from its two sides gave the structures before and after it. Those could stop at 0.05 eV/Å, so either may be a shelf and no true minimum.", "top_above_the_reactants_eV": {"rev-vdW-DF2": 0.64, "r²SCAN+rVV10": 0.63, "optB88-vdW": 0.76, "RPBE": 0.88, "range": "0.25 eV, 34% of their mean size (0.13 eV without RPBE)"}, "top_above_the_free_molecule_eV": {"rev-vdW-DF2": 0.11, "r²SCAN+rVV10": -0.07, "optB88-vdW": 0.15, "RPBE": 1.31, "range": "1.38 eV, 337% of their mean size (0.22 eV without RPBE)", "signs": "differ"}, "reaction_energy_eV": {"rev-vdW-DF2": -0.25, "r²SCAN+rVV10": -0.36, "optB88-vdW": -0.06, "RPBE": 0.13, "range": "0.49 eV, 245% of their mean size (0.30 eV without RPBE)", "signs": "differ, but only by RPBE's"}, "rates": {"about": "By transition-state theory, at kT/h over the highest in free energy of the top and the two sides, with no tunnelling, diffusion or count of equivalent paths. Where two fragments meet, a constant is per site, and is to be multiplied by both coverages. The adsorbate's atoms vibrate harmonically on a rigid slab, with imaginary modes and those under 50 cm⁻¹ raised to that, which understates the entropy of what is loosely bound.", "°C": [200, 300, 400], "forward": {"rev-vdW-DF2_zero_point_change_to_the_top_eV": -0.16, "rev-vdW-DF2_prefactor_over_the_top_at_300_°C_per_s": "1.6e+12", "log10_rate_constant_per_s": {"rev-vdW-DF2": [7.0, 7.9, 8.6], "r²SCAN+rVV10": [7.1, 8.0, 8.7], "optB88-vdW": [5.7, 6.9, 7.7], "RPBE": [4.5, 5.9, 6.9], "range": [2.6, 2.1, 1.8], "range_without_RPBE": [1.4, 1.1, 1.0]}}, "backward": {"rev-vdW-DF2_zero_point_change_to_the_top_eV": 0.01, "rev-vdW-DF2_prefactor_over_the_top_at_300_°C_per_s": "2.8e+13", "log10_rate_constant_per_s": {"rev-vdW-DF2": [3.9, 5.6, 6.8], "r²SCAN+rVV10": [2.7, 4.7, 6.0], "optB88-vdW": [4.6, 6.2, 7.4], "RPBE": [5.3, 6.8, 7.9], "range": [2.6, 2.1, 1.9], "range_without_RPBE": [1.9, 1.5, 1.4]}}, "from_the_gas": {"about": "Of an ideal gas that is trapped at every collision, and then either leaves or takes this step, on 15 sites a nm².", "collisions_per_site_and_s_at_10_Pa": [11000.0, 9600.0, 8900.0], "log10_chance_per_collision": {"rev-vdW-DF2": [-3.2, -3.2, -3.1], "r²SCAN+rVV10": [-1.3, -1.6, -1.7], "optB88-vdW": [-3.6, -3.5, -3.4], "RPBE": [-15.9, -13.7, -12.1], "range": [14.6, 12.1, 10.4], "range_without_RPBE": [2.3, 1.9, 1.7]}}}, "in_rev-vdW-DF2": {"apart": {"CH3CH2CH2CH3*": "no bond to the slab", "CH3CH2CH2CH2*": "C to 2 Ru; H to 1 Ru (×2)", "H*": "H to 3 Ru"}, "along_the_path": {"before": {"eV_against_the_top_on_the_structures_mesh": -0.65, "parting_C11–H13_Å": 1.12, "bonded": "no bond to the slab"}, "top": {"eV_against_the_top_on_the_structures_mesh": 0.0, "parting_C11–H13_Å": 1.59, "bonded": "C to 1 Ru; H to 1 Ru"}, "after": {"eV_against_the_top_on_the_structures_mesh": -0.73, "parting_C11–H13_Å": 2.83, "bonded": "H to 1 Ru (×2); C to 2 Ru; H to 3 Ru"}}, "at_the_top": {"bonds_to_the_slab_Å": {"C11–Ru(s)": [2.29], "H13–Ru(s)": [1.69]}, "own_bonds_Å": {"C1–C5": 1.52, "C5–C8": 1.52, "C8–C11": 1.52}, "bader_charge_e": -0.13, "bader_charges_e": {"C1": 0.02, "C5": 0.05, "C8": 0.05, "C11": -0.16}, "work_function_eV": {"clean": 5.3, "with_it": 4.5}, "d_band_centre_of_the_bonded_atoms_when_clean_eV": -1.46, "largest_move_of_a_slab_atom_Å": 0.08, "wavenumbers_cm-1": "946i 34 58 86 92 162 191 248 261 310 399 458 652 695 823 850 968 991 1018 1051 1112 1146 1189 1214 1261 1318 1359 1362 1388 1394 1433 1437 1721 2598 2683 2881 2908 2918 2936 2969 2978 3010", "structure_Å": "C1 0.00 0.00 3.63; H2 -0.92 0.60 3.74; H3 0.50 -0.04 4.61; H4 0.67 0.53 2.94; C5 -0.30 -1.40 3.11; H6 -1.03 -1.92 3.76; H7 -0.85 -1.30 2.13; C8 0.94 -2.26 2.93; H9 1.68 -1.71 2.29; H10 1.46 -2.36 3.90; C11 0.68 -3.65 2.37; H12 1.60 -4.26 2.35; H13 -0.54 -3.53 1.35; H14 -0.05 -4.20 2.97; Ru(s) 0.56 -3.76 0.08"}}, "notes": ["In RPBE the reactant lies above the free molecule at this structure, so that method's rates here mean little.", "No barrier was sought between the gas and its adsorbed state."], "run_times": ["a search for a fragment's poses with the learned potential PET-MAD (78 atoms): 207 s on 16 vCPUs (AMD EPYC).", "a search for a step's saddles with the learned potential PET-MAD (78 atoms): 650 s on 16 vCPUs (AMD EPYC).", "rev-vdW-DF2 search for a saddle and its ends in our DFT code, with the learned potential PET-MAD choosing the steps, 2 runs (78 atoms): 393 to 689 s each on 16 vCPUs (AMD EPYC).", "rev-vdW-DF2 relaxation of a slab in our DFT code (64 atoms): 29 s on 16 vCPUs (AMD EPYC).", "rev-vdW-DF2 single point on a slab in our DFT code, with a search for lower electronic states, 3 runs (64 to 78 atoms): 18 to 319 s each on 16 vCPUs (AMD EPYC).", "r²SCAN+rVV10 single point on a slab in our DFT code, with a search for lower electronic states, 2 runs (64 to 78 atoms): 115 to 136 s each on 16 vCPUs (AMD EPYC).", "optB88-vdW single point on a slab in our DFT code, with a search for lower electronic states, 2 runs (64 to 78 atoms): 35 to 48 s each on 16 vCPUs (AMD EPYC).", "RPBE single point on a slab in our DFT code, with a search for lower electronic states, 2 runs (64 to 78 atoms): 31 to 53 s each on 16 vCPUs (AMD EPYC).", "searches for saddles and their ends with a learned potential, and not DFT (78 atoms): 18 s on one shared H100.", "rev-vdW-DF2 force constants of an adsorbate by finite differences in our DFT code, 3 runs (78 atoms): 286 to 441 s each on 16 vCPUs (AMD EPYC)."]}